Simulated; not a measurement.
{"formula": "Ca5Ag4Sn", "space_group": "P4/mmm", "property": "orbital make-up of the electronic states", "method": {"name": "r²SCAN, with Löwdin's projections of the states", "program": "our DFT code", "known_error": "In our tests on 61 crystals, our DFT code and VASP agreed within 0.05 eV on a centre and 1 point on a share nine times in ten, but another choice of orbitals often changes a share by 10 to 60% of itself, and typically moves a centre by 0.1 eV, or by 0.3 for an early metal's d and 0.7 for a metal's p."}, "notes": ["Our DFT code projects the states on free atoms' orbitals, made orthogonal by Löwdin's method, and our own script averages over energy, so counts and shares are approximate.", "A shell's centre is the mean energy of the middle 80% of its filled states, over all its element's atoms, and its marks are the means around their 10% and 90% points. Its count includes its share of the bonds, so a formally empty shell has one too.", "Energies are from the Fermi level, and states are counted down to −12 eV, or −17 for Sn 5s and Sn 5p. A shell may have gaps between its marks, so its centre is a mean and needn't be a level. Weight in a distant band can pull a mark far out, and the centre too.", "Densities of states are of both spins, and are converged to about 5%, except beside narrow peaks and in dips. Those at the Fermi level are averaged over about 0.1 eV, so beside a steep edge they take in its tail.", "The empty d shell of Ca is projected on for the shares, and not for the counts.", "The d shell of Ca is wide enough to take in part of the neighbours' states, so its weight at the Fermi level can be too high.", "These states are calculated without spin–orbit coupling, which would split Sn 5p."], "caution": "Some of these results are doubtful; see the notes after them.", "structure": {"cell": {"a": 3.696, "c": 18.769}, "sites": [["Ca", "1a", 0, 0, 0], ["Ca", "2g", 0, 0, 0.195], ["Ca", "2g", 0, 0, 0.3916], ["Ag", "2h", 0.5, 0.5, 0.0966], ["Ag", "2h", 0.5, 0.5, 0.2916], ["Sn", "1d", 0.5, 0.5, 0.5]], "relaxed_in": "r²SCAN", "starting_structure": "a calculated one from the Alexandria database"}, "values": {"filled_shells": {"Ag 4d": {"electrons_per_atom": 9.9, "centre_eV": -5.03, "lower_mark_eV": -5.3, "upper_mark_eV": -4.7}, "Sn 5s": {"electrons_per_atom": 1.8, "centre_eV": -7.1, "lower_mark_eV": -8.4, "upper_mark_eV": -3.6}, "Sn 5p": {"electrons_per_atom": 3.6, "centre_eV": -1.89, "lower_mark_eV": -4.0, "upper_mark_eV": -0.6}}, "states_at_the_fermi_level_per_eV_per_atom": 0.64, "mean_states_per_eV_per_atom_in_ranges_from_the_fermi_level": {"−1.5 to 0 eV": 0.39, "−0.3 to 0 eV": 0.53, "0 to 0.3 eV": 0.62, "0 to 1.5 eV": 0.55}, "shares_at_the_fermi_level_percent": {"Ca 3d": 50, "Sn 5p": 6, "Ag 4d": 2, "Sn 5s": 1, "the rest": 42}, "states_at_the_fermi_level_per_eV_per_atom_of_its_element": {"Ca 3d": 0.64, "Ag 4d": 0.027, "Sn 5s": 0.035, "Sn 5p": 0.4}}, "ground_state": {"method": "r²SCAN", "program": "our DFT code", "energy_above_hull_meV_per_atom": 65, "magnetic_order": "none"}, "notes_on_the_results": {"notes": ["Within 1.5 eV of the Fermi level the density of states, per eV and atom and averaged over about 0.1 eV, is highest (0.66) at +0.05 eV. Within 1.5 eV of the Fermi level it is lowest (0.31) at the lower end of that range.", "The rest of the states lies in shells that aren't named, such as most elements' outer s, or in no orbital, as between the atoms. At the Fermi level it is so large that the named shells are a poor description. Most metals' empty p shells aren't projected on, so their neighbours' counts and shares take in part of that weight."]}, "run_times": {"this_property": ["Our DFT code, r²SCAN single point with density of states, 2 runs (10 atoms, 300 k-points, 1,296-point k-mesh for the density of states): 24 to 34 s each on 16 vCPUs (AMD EPYC).", "Of these, the runs added for the analysis of the shells (methods run: r²SCAN) used 9.1 vCPU-minutes.", "Of these, the runs added for the analysis of the Fermi level (methods run: r²SCAN) used 6.4 vCPU-minutes.", "A calculation may also rest on runs that weren't added for it."]}}